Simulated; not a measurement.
{"fragment": "cyclo[CH(CH2CH3)CH2CH2CH2CH2CH2]", "formula": "C8H16", "face": "Mo(110)", "about": "Part of a network of reactions for the thermal atomic layer deposition of Mo on itself. The slab was cut from the crystal at rev-vdW-DF2's lattice (a = 3.149 Å), and is 6.7 Å thick, with its lowest 50% of atoms held. In rev-vdW-DF2's tests of this slab with Cl, CO and an adatom, a finer k-mesh than the energies' moved an energy of adsorption by up to 0.03 eV (1.5%), a wider cell (where the site was the same) by 0.02 eV (0.8%), and more held layers by 0.02 eV (0.9%), where the percentages are of those energies' mean size. ", "method": "Plane-wave PAW DFT. rev-vdW-DF2 made the structures and vibrations, from starts that learned potentials proposed, and r²SCAN+rVV10, optB88-vdW and RPBE are single points on those structures. optB88-vdW is close kin to rev-vdW-DF2, so their agreement shows little, and RPBE has no dispersion, so it binds large fragments too weakly. A star marks what is adsorbed. Each fragment is alone in its cell on a clean face, where a film that grows is crowded and rough. Energies are electronic, with no zero-point energy unless they say so. The slab is Mo64, with its lowest 32 atoms held, in a cell of 1.12 nm² by 25 Å, with a dipole correction. Its k-mesh is 2×2 shifted for structures and 3×3 for energies, which are extrapolated from a Gaussian smearing of 0.2 eV. Each energy had a search for lower electronic states. rev-vdW-DF2's also tested for a magnet, and the other methods have spin only where it found one. Free molecules and solids were relaxed in rev-vdW-DF2 too, in cells and meshes of their own, and each method has one cutoff for them and the slab. Atoms count as bonded within 1.22 times the sum of their covalent radii plus 0.1 Å, and hollows of different stacking aren't told apart. Wavenumbers are with the slab held still, so by the reduced mass the stretch of a bond to one of its atoms is too low, by up to about half where that atom is much the lighter.", "search": "The learned potential PET-MAD relaxed 64 starts, which were made by docking it at random sites. It then tried 32 changes to the lowest. Another learned potential relaxed 96 more starts. DFT relaxed 5 of the proposed structures.", "known_errors": ["Against 9 binding energies of H, O and small molecules on Ru, Rh and Ir, derived from measurements, the mean absolute error was 0.33 eV (29% of the mean size) in rev-vdW-DF2, 0.49 (43%) in r²SCAN+rVV10, 0.33 (29%) in optB88-vdW and 0.29 (25%) in RPBE. In rev-vdW-DF2, all of them were too strong. RPBE's error is mostly that of NH₃ and two alkanes, which it binds too weakly or not at all. In rev-vdW-DF2, 7 differences between them of over 0.2 eV (0.61 on average) were 25% off, and 100% had the right sign. So rev-vdW-DF2 missed our pass mark (0.2 eV and 25%, with differences under 50% off and 85% right in sign). Trends between faces are barely tested. No measured case had a halogen, a precursor or a large ligand, or was on Mo or a compound.", "A random 75 early fragments were searched again, about three times as hard and from another seed. In rev-vdW-DF2 that found a state over 0.1 eV lower (3% of a mean formation energy) in 6 of them, by at most 0.8 eV. The larger ones among them had had about 50 to 65 starts on PET-MAD, where later ones have 112."], "adsorption_energy_eV": {"reaction": "cyclo[CH(CH2CH3)CH2CH2CH2CH2CH2](g) → cyclo[CH(CH2CH3)CH2CH2CH2CH2CH2]*", "rev-vdW-DF2": -0.82, "r²SCAN+rVV10": -0.96, "optB88-vdW": -0.94, "RPBE": 0.47, "range": "1.43 eV, 179% of their mean size (0.14 eV without RPBE)", "signs": "differ, but only by RPBE's"}, "formation_energy_eV": {"reaction": "8 CH4(g) → cyclo[CH(CH2CH3)CH2CH2CH2CH2CH2]* + 8 H2(g)", "rev-vdW-DF2": 4.18, "r²SCAN+rVV10": 4.74, "optB88-vdW": 4.08, "RPBE": 6.77, "range": "2.69 eV, 54% of their mean size (0.66 eV without RPBE)", "signs": "agree"}, "desorption": {"about": "Whole, by detailed balance with an ideal gas, assuming that every collision sticks with no barrier, on 15 sites a nm². It may react sooner. The adsorbate's atoms vibrate harmonically on a rigid slab, with imaginary modes and those under 50 cm⁻¹ raised to that, which understates the entropy of what is loosely bound.", "°C": [200, 300, 400], "rev-vdW-DF2_zero_point_change_on_adsorbing_eV": -0.09, "free_energy_of_adsorption_at_10_Pa_eV": {"rev-vdW-DF2": [0.36, 0.61, 0.86], "r²SCAN+rVV10": [0.21, 0.47, 0.71], "optB88-vdW": [0.24, 0.49, 0.74]}, "log10_rate_constant_per_s": {"rev-vdW-DF2": [7.7, 9.2, 10.3], "r²SCAN+rVV10": [6.2, 7.9, 9.2], "optB88-vdW": [6.4, 8.2, 9.3], "range": [1.5, 1.3, 1.1]}, "unbound_at_this_structure_or_too_weakly_bound_for_a_rate_in": ["RPBE"]}, "in_rev-vdW-DF2": {"bonded": "no bond to the slab", "bonds_to_the_slab_Å": "none, and the nearest contact is 2.26 Å", "own_bonds_Å": {"C1–C5": 1.52, "C5–C8": 1.53, "C8–C10": 1.53, "C10–C13": 1.53, "C13–C16": 1.53, "C16–C19": 1.53, "C8–C22": 1.53, "C19–C22": 1.52}, "bader_charge_e": -0.08, "bader_charges_e": {"C1": 0.02, "C5": 0.05, "C8": 0.05, "C10": 0.04, "C13": 0.04, "C16": 0.04, "C19": 0.04, "C22": 0.04}, "work_function_eV": {"clean": 4.84, "with_it": 4.0}, "largest_move_of_a_slab_atom_Å": 0.02, "wavenumbers_cm-1": "35 46 51 55 79 88 117 142 207 225 234 313 358 423 433 447 516 725 747 763 823 840 856 896 903 942 990 998 1017 1025 1067 1080 1099 1130 1151 1168 1191 1215 1231 1252 1269 1282 1303 1306 1317 1328 1339 1346 1350 1367 1395 1412 1417 1422 1433 1438 2578 2664 2690 2808 2893 2894 2899 2905 2927 2935 2943 2956 2967 2970 2971 3013", "poses_and_their_eV_above_it_on_the_structures_mesh": [["no bond to the slab", 0.0], ["no bond to the slab", 0.02]], "structure_Å": "C1 0.00 0.00 3.60; H2 -0.22 -0.88 4.21; H3 -0.08 -0.33 2.54; H4 -0.79 0.74 3.76; C5 1.38 0.58 3.88; H6 1.48 1.56 3.37; H7 1.48 0.79 4.96; C8 2.56 -0.30 3.45; H9 2.51 -0.35 2.31; C10 2.48 -1.74 3.94; H11 1.55 -2.22 3.59; H12 2.44 -1.73 5.05; C13 3.68 -2.57 3.49; H14 3.61 -3.60 3.87; H15 3.64 -2.66 2.37; C16 5.02 -1.93 3.86; H17 5.14 -1.95 4.96; H18 5.85 -2.52 3.44; C19 5.09 -0.49 3.37; H20 5.10 -0.51 2.25; H21 6.04 -0.01 3.66; C22 3.89 0.35 3.81; H23 3.95 1.36 3.37; H24 3.93 0.48 4.91"}, "run_times": ["a search for a fragment's poses with the learned potential PET-MAD (88 atoms): 185 s on 16 vCPUs (AMD EPYC).", "relaxations with a learned potential, and not DFT (88 atoms): 25 s on one shared H100.", "rev-vdW-DF2 relaxation of a slab, 6 runs (64 to 88 atoms): 29 to 183 s each on 16 vCPUs (AMD EPYC).", "rev-vdW-DF2 single point on a slab, with a search for lower electronic states, 3 runs (64 to 88 atoms): 20 to 295 s each on 16 vCPUs (AMD EPYC).", "r²SCAN+rVV10 single point on a slab, with a search for lower electronic states, 2 runs (64 to 88 atoms): 156 to 166 s each on 16 vCPUs (AMD EPYC).", "optB88-vdW single point on a slab, with a search for lower electronic states, 2 runs (64 to 88 atoms): 41 to 46 s each on 16 vCPUs (AMD EPYC).", "RPBE single point on a slab, with a search for lower electronic states, 2 runs (64 to 88 atoms): 39 to 45 s each on 16 vCPUs (AMD EPYC).", "rev-vdW-DF2 force constants of an adsorbate by finite differences in the DFT code, 4 runs (88 atoms): 417 to 491 s each on 16 vCPUs (AMD EPYC)."]}